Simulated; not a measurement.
{"formula": "K2CaZr(C2O4)4·8H2O", "space_group": "I-4", "property": "spin–orbit splittings at the band edges", "method": {"name": "r²SCAN with spin–orbit coupling", "program": "dft", "known_error": "In our tests on 11 semiconductors with no atom heavier than tellurium, r²SCAN's split-off energies were typically 5% under the measured ones (in Carrier and Wei, arXiv:cond-mat/0403409), while its gaps are usually too narrow, and its spin splittings have had only one test against measurement (Sakano et al., arXiv:1205.3005)."}, "notes": ["The bands, and so the gap, were made self-consistent with spin–orbit coupling, with no atom moved.", "Coordinates of k are in the reciprocal axes of the conventional cell.", "The remaining notes are on the crystal's structure and ground state.", "The gap in r²SCAN+rVV10 is typically 20 to 30% too narrow, by our tests."], "structure": {"cell": {"a": 11.293, "c": 8.663}, "sites": [["K", "2a", 0, 0, 0], ["K", "2c", 0, 0.5, 0.25], ["Ca", "2b", 0, 0, 0.5], ["Zr", "2d", 0, 0.5, 0.75], ["H", "8g", 0.0921, 0.2589, 0.9904], ["H", "8g", 0.0913, 0.7543, 0.2624], ["H", "8g", 0.1689, 0.2502, 0.139], ["H", "8g", 0.1682, 0.7488, 0.1125], ["C", "8g", 0.0016, 0.7219, 0.5467], ["C", "8g", 0.0073, 0.2314, 0.7122], ["O", "8g", 0.0067, 0.6102, 0.5368], ["O", "8g", 0.0037, 0.7938, 0.4389], ["O", "8g", 0.0052, 0.3129, 0.8154], ["O", "8g", 0.0159, 0.1244, 0.7342], ["O", "8g", 0.1484, 0.2082, 0.0436], ["O", "8g", 0.147, 0.7048, 0.206]], "relaxed_in": "r²SCAN+rVV10", "starting_structure": "a calculated one from the Materials Project"}, "values": {"r²SCAN_gap_without_the_coupling_eV": 3.6, "r²SCAN_gap_with_the_coupling_eV": 3.6, "valence_top_at": "near k = (0, 0, 0.4)", "conduction_bottom_at": "Γ", "valence_spin_splitting_meV": 0, "conduction_spin_splitting_meV": 0, "conduction_spin_splitting_coefficient_α_eV_Å": "under 0.05"}, "ground_state": {"method": "r²SCAN+rVV10", "program": "dft", "energy_above_hull_meV_per_atom": 35, "magnetic_order": "none"}, "notes_on_the_results": {"notes": ["Without the coupling, neither edge is a threefold level that lies clear of the other bands, so no split-off energy is given.", "Spins at the valence edge: the band's two branches lie within 1 meV of each other. The edge is a valley away from the k-points at which time reversal makes them meet, so it has no linear coefficient.", "Spins at the conduction edge: the band's two branches lie within 1 meV of each other. Near Γ they have no splitting that is linear in k, or one with a coefficient under 0.05 eV Å."]}, "run_times": {"this_property": ["r²SCAN single point (52 atoms, 3×3×3 k-mesh): 20 s on 4 vCPUs (AMD EPYC).", "r²SCAN single point (52 atoms, 96 k-points): 15 s on 16 vCPUs (AMD EPYC).", "r²SCAN single point with band energies, 2 runs (52 atoms, 3×3×3 k-mesh): 22 s (bands at 27 k-points) and 23 s (bands at 26 k-points) on 16 vCPUs (AMD EPYC).", "r²SCAN+SOC single point with band energies (52 atoms, 3×3×3 k-mesh, with a search for the band edges over many further k-points): 1.8 min on 16 vCPUs (AMD EPYC).", "Together these used 46 vCPU-minutes."]}}